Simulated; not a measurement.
{"formula": "MnPtGeO6", "space_group": "P-31c", "property": "electronic permittivity and Born charges", "method": {"name": "HSE06 perturbation theory, with the ions held, on the structure from r²SCAN+U (U = 1.7 eV on Mn), in its magnetic order", "program": "dft", "known_error": "In our tests of HSE06 on 15 magnetic insulators, beside four in which it gave no value or didn't finish, the electronic permittivity was typically 6% from the measured one, and no crystal's mean error was much over 10%, except in two compounds of Eu, whose values were 20 and 51% too high."}, "notes": ["The indices and the reflectance, at normal incidence, hold well below the gap and above the vibrations, and the polarisability is by Clausius and Mossotti's relation. A single permittivity is a mean over directions, and the single index and the reflectance follow from the mean electronic permittivity. The principal indices are listed lowest first, and the birefringence is their spread.", "Tensors have x along a and y in the plane of a and b, and a Born tensor is that of the atom at its site's listed position, with a row for each direction of the field.", "The structure's stability wasn't tested in HSE06.", "The values leave out spin–orbit coupling.", "The remaining notes are on the crystal's structure and ground state.", "In our tests on oxides, the gap in r²SCAN with a U missed measured ones by 0.5 eV on average, and was about as often too wide as too narrow.", "r²SCAN+U can choose the wrong magnetic order, or give one to a crystal that really has none."], "caution": "Some of these results are doubtful; see the notes after them.", "values": {"electronic_permittivity": 7.96, "refractive_index": 2.82, "principal_refractive_indices": [2.815, 2.825, 2.825], "birefringence": 0.01, "reflectance_below_the_gap": 0.227, "electronic_polarisability_Å3_per_formula_unit": 14.6, "electronic_permittivity_tensor": [[7.98, 0, 0], [0, 7.98, 0], [0, 0, 7.92]], "born_charges_e": [{"site": "Mn", "mean": 5.35, "tensor": [[4.81, 1.14, 0], [-1.14, 4.81, 0], [0, 0, 6.44]]}, {"site": "Pt", "mean": 2.82, "tensor": [[2.9, 0, 0], [0, 2.9, 0], [0, 0, 2.64]]}, {"site": "Ge", "mean": 4.97, "tensor": [[5.14, 0, 0], [0, 5.14, 0], [0, 0, 4.62]]}, {"site": "O", "mean": -2.19, "tensor": [[-2.22, 0.66, 1.08], [0.06, -2.06, -0.92], [0.83, -1.36, -2.28]]}]}, "structure": {"cell": {"a": 4.908, "c": 8.363}, "sites": [["Mn", "2b", 0, 0, 0], ["Pt", "2c", "1/3", "2/3", 0.25], ["Ge", "2d", "2/3", "1/3", 0.25], ["O", "12i", 0.0167, 0.3438, 0.6247]], "relaxed_in": "r²SCAN+U (U = 1.7 eV on Mn)", "starting_structure": "a calculated one from the Alexandria database"}, "ground_state": {"method": "r²SCAN+U", "program": "dft", "energy_above_hull_meV_per_atom": 117, "magnetic_order": "ferromagnetic", "kind_of_order_is_decided_in_this_method": false}, "notes_on_the_results": {"notes": ["Where the gap without exact exchange is narrow or closed, as it is here, HSE06's electronic permittivity can be far off.", "The remaining notes are on the crystal's structure and ground state.", "The magnetic order is undecided, since the lowest states are too close to rank with confidence.", "The gap depends on the order: in r²SCAN+U and on the same k-points, another state, with opposed spins and no net moment, has a gap of 0.38 eV."]}, "run_times": {"this_property": ["HSE06 single point (18 atoms, 48 k-points, spin-polarised): 1.9 min on 16 vCPUs (Intel Xeon).", "HSE06 DFPT permittivity and Born charges with their ground state (18 atoms, 48 k-points, further k-points of its own for the field's response, spin-polarised): 11 min on 32 vCPUs (Intel Xeon).", "Together these used 6.6 vCPU-hours."]}}